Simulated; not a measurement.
{"formula": "Hf3GeO8", "space_group": "P-43m", "property": "point defect", "of": {"defect": "Cr on Hf's site"}, "method": {"name": "r²SCAN supercell at one k-point, searched from several starting structures in PBEsol, relaxed in VASP, given its energies by single points in our DFT code, corrected for its size, and set against HSE06's band edges", "program": "VASP 6.6.1 for the supercells' structures, with our DFT code for their energies, our DFT code for the band edges and the permittivity, and pydefect 0.10.1 for the correction", "known_error": "Twenty-nine levels of Ti to Cu, nearly all in tetrahedral semiconductors, were 0.2 eV from measured ones on average, but both in gaps of over 3.5 eV were 0.8 too high; formation energies were 0.5 eV off for Schottky and Frenkel pairs, nearly all in halides, and a like calculation of neutral oxygen vacancies was 0.8 eV off. All those tests but the oxygen vacancies' had VASP's energies for the supercells, and not our DFT code's. The cells weren't relaxed again in our DFT code, which would usually change the energies only slightly. A capture's relaxation and emission peak are more sensitive to that."}, "notes": ["The remaining notes are on the crystal's structure and ground state.", "The gap in r²SCAN is typically 20 to 30% too narrow, by our tests."], "caution": "Some of these results are doubtful; see the notes after them.", "structure": {"cell": {"a": 5.036}, "sites": [["Hf", "3c", 0, 0.5, 0.5], ["Ge", "1a", 0, 0, 0], ["O", "4e", 0.2043, 0.2043, 0.2043], ["O", "4e", 0.6997, 0.6997, 0.6997]], "relaxed_in": "r²SCAN", "starting_structure": "a calculated one from the Alexandria database"}, "values": {"host_band_gap_eV": 6.1, "stable_charges": [2, 1, 0, -1, -2, -4], "transition_levels": [{"charges": "+2/+1", "above_valence_band_eV": 0.95, "below_conduction_band_eV": 5.16}, {"charges": "+1/0", "above_valence_band_eV": 1.73, "below_conduction_band_eV": 4.37}, {"charges": "0/-1", "above_valence_band_eV": 2.29, "below_conduction_band_eV": 3.81}, {"charges": "-1/-2", "above_valence_band_eV": 4.48, "below_conduction_band_eV": 1.62}, {"charges": "-2/-4", "above_valence_band_eV": 5.71, "below_conduction_band_eV": 0.4}], "formation_energy_with_fermi_level_at_valence_band_top_eV": {"+2": -0.91, "+1": 0.04, "0": 1.77, "-1": 4.06, "-2": 8.54, "-3": 14.55, "-4": 19.95}, "formation_energy_with_fermi_level_in_mid_gap_eV": 1.01, "growth_for_these_energies": {"favours_the_defect": "most", "chemical_potentials_from_elements_at_0_K_eV": {"Cr": -4.44, "Hf": -9.21}, "in_equilibrium_with": ["the phases into which the crystal would decompose, in its place", "O₂ gas at 1000 K and 1 bar", "solid HfO₂ from the Materials Project", "solid Cr₂O₃ from the Materials Project"]}, "unpaired_electrons": {"+2": 0, "+1": 1, "0": 2, "-1": 3, "-2": 4, "-4": 4}, "capture_of_a_carrier": {"charge_before": 0, "captures": "electron", "zero_phonon_line_eV": 3.81, "relaxation_energy_eV": 1.28, "mean_phonon_energy_meV": 59, "huang_rhys_factor": 21.7, "classical_barrier_to_nonradiative_capture_eV": 1.25, "emission_peak_if_radiative_eV": 2.53, "emission_width_at_300_K_eV": 0.72}}, "ground_state": {"method": "r²SCAN", "program": "our DFT code", "energy_above_hull_meV_per_atom": 13, "magnetic_order": "none"}, "notes_on_the_results": {"notes": ["Charges from +2 to −4 were calculated, in a supercell of 96 atoms whose images lie 10.1 Å apart. There, at one mean-value k-point, away from Γ, VASP relaxed 41 defect structures with PBEsol, and then, with r²SCAN, the best at each charge that the defect held. A relaxation stops, often at its first step in the second functional, once it is predicted to gain under 4 meV more in the first or 8 meV in the second, and that gain is counted. One that runs out of steps may have up to 50 meV left. The size correction (after Kumagai and Oba) uses a static permittivity of 19.7.", "Aligned by the mean electrostatic potential, HSE06's valence-band top lies 0.74 eV below r²SCAN's, and its conduction-band bottom 0.50 eV above r²SCAN's, whose gap is 4.86 eV with the supercell's settings. These values leave out spin–orbit coupling, which hardly changes the ground state's gap. Unless it is said below, a deep level stays put while those edges move, so its depth changes by that edge's shift.", "The formation energies and levels are from single points in our DFT code with r²SCAN, at the same k-point, on the structures that VASP relaxed: the perfect cell's and the defect's at charges of +2, +1, 0, −1, −2, −3 and −4. The elements' energies are our DFT code's too, as the chemical potentials are. The structures, the spins, the orbitals that decide which states count and the relaxation that follows a capture are VASP's. So are r²SCAN's own gap and band edges above, and the energy by which the perfect crystal traps a carrier, which therefore compares only roughly with the energies here.", "The level (−2/−4) takes more than one electron at once (negative U), and there the charge −3 lies 0.30 eV higher.", "At a charge of +2, it has 4 O at 1.70 Å, where Hf had 8 O at 2.08 to 2.34 Å (of which 4 O are now 2.59 to 2.66 Å away). At a charge of +1, with one unpaired electron and 82% of the atoms' spin on one Cr, it has 6 O at 1.80 to 2.53 Å, where Hf had 8 O at 2.08 to 2.34 Å (of which 2 O are now 2.57 to 2.61 Å away). At a charge of 0, with two unpaired electrons and 95% of the atoms' spin on one Cr, it has 8 O at 1.89 to 2.52 Å, where Hf had 8 O at 2.08 to 2.34 Å. At a charge of −1, with three unpaired electrons and 96% of the atoms' spin on one Cr, it has 6 O at 1.97 to 2.13 Å, where Hf had 8 O at 2.08 to 2.34 Å (of which 2 O are now 2.85 Å away), and lies 0.3 Å off the site. At a charge of −2, with four unpaired electrons and 95% of the atoms' spin on one Cr, it has 6 O at 2.01 to 2.52 Å, where Hf had 8 O at 2.08 to 2.34 Å (of which 2 O are now 2.60 to 2.84 Å away), and lies 0.3 Å off the site.", "These energies put the crystal 13 meV per atom above its competing phases of other formulas, which is within the functional's error, so it is taken as level with them, which narrows the chemical potentials' range or fixes them.", "At a charge of 0 the defect can capture an electron from the conduction-band bottom, which frees 3.81 eV. The atoms then move, by 3.9 amu^½ Å in mass-weighted distance, and give 1.28 eV to phonons, so the emission peaks at 2.53 eV. Of that relaxation, 0.31 eV is the correction for the cell's size, mostly for the ions' polarisation beyond it. The motion and its forces are only those within the cell. By the forces that set off that motion, the phonons' mean energy is 59 meV, and so the Huang–Rhys factor is 22. That makes the band 0.65 eV wide at half its height in the cold, and 0.72 eV at 300 K. The two states' parabolas cross 1.3 eV up, which is the classical barrier to capture without light. Any error in HSE06's gap passes into these energies. Stiff modes rule the phonons' mean energy, so the Huang–Rhys factor is a lower bound. This isn't the light of a transition within Cr's own d or f shells, which wasn't calculated. The electron is taken from its band's edge, though by this method it first traps itself in this crystal, by 0.31 eV, which would lower the zero-phonon line by as much. In our tests in GaN, this method's emission peaks were 0.15 to 0.9 eV too low.", "At a charge of +2 at least one starting structure didn't settle, or rearranged the whole cell, and is left out. Where Cr has a partly filled d or f shell, its levels are less sure, since r²SCAN misplaces such a shell.", "O₂ is taken as no richer than at 1000 K and 1 bar, and all else is at 0 K. With the Fermi level less than 0.45 eV above the valence-band top, or less than 2.04 eV below the conduction-band bottom, its energy is below zero, so it would form until it had pushed the Fermi level back.", "The level (−2/−4) lies inside r²SCAN's own conduction band, and would leave the gap if it moved with that edge to HSE06's. By this method, the last electron at a charge of −4 is bound hardly more deeply, if at all, than one that traps itself in the perfect crystal, which gains 0.31 eV with its self-interaction avoided. So it may belong or pass to the host, and that charge may not be stable. Its structure at a charge of −4 isn't described here, and may differ by bonds that are broken or made. Only the nearest neighbours are listed, so longer bonds may be left out. HSE06 often makes so wide a gap too narrow, by a few tenths of an eV or, in the widest, by over 2 eV, so levels may lie further from one edge or both than is given, and one just inside the true gap may be missed. The edges' error also passes into the formation energies of charged states, and of those with a shallow or localised carrier.", "Another form of this crystal is 1 meV per atom lower, so this one may be unstable to a distortion that this supercell can't hold."]}, "run_times": {"this_property": ["Our DFT code, r²SCAN single point, 9 runs: from 7 s (12 atoms, 5×5×5 k-mesh) to 6.6 min (96 atoms, 1 k-point, spin-polarised) on 4 vCPUs, summing to 25 min.", "Our DFT code, HSE06 single point with band energies (12 atoms, 54 k-points, bands at 1 k-point): 20 s on 16 vCPUs (AMD EPYC).", "Our DFT code, r²SCAN single point with band energies (12 atoms, 128 k-points, bands at 4 k-points): 7 s on 4 vCPUs (AMD EPYC).", "Our DFT code, r²SCAN DFPT Γ-point phonons, permittivity and Born charges with their ground state (12 atoms, 5×5×5 k-mesh, further k-points of its own for the field's response): 22 s on 16 vCPUs (AMD EPYC).", "pydefect, finite-size charge corrections, 41 runs: 2 to 4 s each on 4 vCPUs, summing to 1.8 min.", "Its runs, timed or not, include those on the perfect crystal, and any on an element, but not those behind its hull of competing phases."]}}